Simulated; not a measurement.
{"formula": "MgTa2O6", "space_group": "P4_2/mnm", "property": "relaxed structure and ground state", "method": {"name": "r²SCAN+D3", "program": "dft", "in_general": "The crystal is relaxed with density functional theory in a plane-wave PAW code, using r²SCAN+D3, with spin. That is r²SCAN, a meta-GGA functional, with the D3(BJ) correction for dispersion forces. DFT starts from a learned potential's guess (PET-MAD or PET-OMat) where that lies near the starting structure, and from the starting structure too where the guess goes far. A few collinear magnetic orders are tried wherever a moment survives, and the relaxation keeps the starting symmetry unless such an order lowers it. All this is at 0 K, for perfectly ordered crystals, without zero-point energy, spin–orbit coupling or a Hubbard U. D3 adds an attraction between pairs of atoms, whose strength goes by their elements and their numbers of neighbours. It is used with Becke–Johnson damping and without its three-body term. D4 has one, but its pair terms differ too, since they depend on charges and have other fitted numbers. In the binding between layers, chains or molecules, that difference outweighed the triples in about half of 38 crystals that we compared. For some elements the pairs' strength can change abruptly with the number of neighbours, which put steps of up to 75 meV per atom in the energies of their measured crystals as we scaled the cells. Such steps turned up with Cr, Mn, Fe, Co, Ni, Ge, Mo, Tc, Ru, Pd, In, Sn, W, Re, Tl and Pb, though seldom with some of them."}, "values": {"volume_Å3_per_atom": 11.31, "density_g_per_cm3": 7.87, "formation_energy_eV_per_atom": -3.154, "band_gap_eV": 3.42, "least_direct_gap_eV": 3.47, "magnetic_order": "none"}, "structure": {"cell": {"a": 4.711, "c": 9.174}, "sites": [["Mg", "2a", 0, 0, 0], ["Ta", "4e", 0, 0, 0.3322], ["O", "4f", 0.3101, 0.3101, 0], ["O", "8j", 0.2979, 0.2979, 0.3248]], "relaxed_in": "r²SCAN+D3", "starting_structure": "a measured one from the Crystallography Open Database", "before_relaxation": {"space_group": "P4_2/mnm", "cell": {"a": 4.719, "c": 9.2}, "sites": [["Mg", "2a", 0, 0, 0], ["Ta", "4e", 0, 0, 0.3319], ["O", "4f", 0.308, 0.308, 0], ["O", "8j", 0.297, 0.297, 0.323]]}}, "measured": ["Measured at an unlisted temperature: a = 4.719 Å and c = 9.200 Å (Journal of Solid State Chemistry 142, 263, 1999; COD 2002433). The relaxed volume is 0.6% smaller. In the measured cell, the relaxed fractional coordinates put every atom within 0.02 Å of its measured place."], "notes_on_the_results": {"notes": ["Relaxed MgTa₂O₆: space group P4_2/mnm, 18 atoms in the primitive cell, 11.31 Å³ per atom, 7.87 g/cm³", "Neighbours: Mg has 6 O (2 at 2.07 and 4 at 2.10 Å) [MgO₆ octahedron, angles 80 to 100°]. Ta has 6 O (2 at 1.97 and 4 at 1.99 Å) [TaO₆ octahedron, angles 79 to 97°]. O1 has 2 Ta at 1.99 Å and 1 Mg at 2.07 Å. O2 has 2 Ta at 1.97 and 1.99 Å and 1 Mg at 2.10 Å. The shortest Mg–Ta distance is 3.05 Å and Ta–Ta 3.08 Å.", "Formation energy: −3.154 eV per atom, from hcp Mg (space group P6_3/mmc), bcc Ta (space group Im-3m) and O₂ molecules.", "Magnetism: no moments survive from a start with parallel spins.", "Band gap (r²SCAN+D3): 3.42 eV, indirect, from Γ to a point near k = (0.22, 0, 0). At their nearest, the two edges' k-points lie 0.29 Å⁻¹ apart. The least direct gap is 3.47 eV, at Γ. Here k is in the reciprocal axes of the conventional cell."]}, "run_times": {"this_calculation": ["r²SCAN+D3 single point, 2 runs (18 atoms): 10 s (192 k-points) and 12 s (75 k-points, spin-polarised) on 4 vCPUs (AMD EPYC).", "r²SCAN+D3 relaxation (18 atoms, 75 k-points, 5 steps): 10 s on 4 vCPUs (Intel Xeon).", "r²SCAN+D3 single point with band energies (18 atoms, 75 k-points, bands at 59 k-points): 4 s on 16 vCPUs (AMD EPYC).", "r²SCAN+D3 single point with band energies, 2 runs (18 atoms, 75 k-points): 5 s (bands at 7 k-points) and 8 s (bands at 16 k-points) on 4 vCPUs (AMD EPYC).", "s-dftd3, D3 dispersion energies at several volumes (18 atoms): 2 s on 4 vCPUs (Intel Xeon).", "Together these used 4.2 vCPU-minutes."]}}